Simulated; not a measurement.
{"formula": "Ni4PdIn", "space_group": "F-43m", "property": "magnetic ground state among collinear orders", "method": {"name": "r²SCAN", "program": "dft", "known_error": "On metals of V to Ni other than oxides and halides in our tests, it told rightly whether a magnet has a net moment or is an antiferromagnet in 82 of 96, made strong magnets' net moments 14% too large on average, and gave moments to 13 of 22 that have no magnetic order. Its competing phases and elements may have used any of our builds. Put on one zero, their energies agreed within 0.13 meV per atom in nine of ten, but about one magnetic run in fifty ended in another state."}, "notes": ["The moments are spins alone, and a site's is that within a sphere whose radius is about 0.4 of its atom's shortest bond.", "Moments that are too large can reverse the polarisation's sign, as they do in iron.", "In our tests r²SCAN made most magnetic metals' net moments too large, a few by over half. A weak moment can be several times too large, and even a large one may not be real."], "caution": "Some of these results are doubtful; see the notes after them.", "values": {"magnetic_order": "ferromagnetic", "kind_of_order_is_decided_in_this_method": true, "net_moment_μB_per_formula_unit": 1.7, "magnetisation_T": 0.26, "site_moments_μB": {"Ni": 0.46}, "spin_polarisation_at_fermi_level_percent": -42, "list_of_orders": [{"order": "parallel spins", "energy_meV_per_magnetic_atom": 0}, {"order": "no moments", "energy_meV_per_magnetic_atom": 12.0}]}, "structure": {"cell": {"a": 6.726}, "sites": [["Ni", "16e", 0.6254, 0.6254, 0.6254], ["Pd", "4a", 0, 0, 0], ["In", "4c", 0.25, 0.25, 0.25]], "relaxed_in": "r²SCAN", "starting_structure": "a calculated one from the Alexandria database"}, "ground_state": {"method": "r²SCAN", "program": "dft", "energy_above_hull_meV_per_atom": 128}, "notes_on_the_results": {"notes": ["By their coarse meshes of k-points, the list's energies can be several meV off.", "The polarisation is averaged over about 0.1 eV, and is negative since it favours the minority spin.", "DFT often gives a metal weak moments that the real one lacks, so this one's may not be real.", "This is the lowest state found from nine collinear starts. The list's distances and energies, per Ni, are from rougher runs with fewer k-points, on the structure relaxed from parallel spins. With the two compared states relaxed and with the full k-points, the best other state lies 12.7 meV per Ni higher."]}}